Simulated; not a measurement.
{"formula": "CaLa5Ag6", "space_group": "Cmmm", "property": "relaxed structure and formation energy", "method": {"name": "r²SCAN", "program": "dft", "known_error": "On alloys and other crystals with few anions or none in our tests, it missed measured formation enthalpies by 0.05 eV per atom and volumes by 1.5% on average. Its competing phases and elements may have used any of our builds. Put on one zero, their energies agreed within 0.13 meV per atom in nine of ten, but about one magnetic run in fifty ended in another state."}, "notes": ["A learned potential took the relaxation's first steps, and DFT finished it. No distortion of lower symmetry was looked for, except any that an order of spins or orbitals brings, so the crystal may be unstable against one.", "The hull is built from a list of measured and predicted phases of these elements, in the same method. Most of those were relaxed by a learned potential and then loosely by DFT, which in a few left the potential's cell as it was.", "In our tests the cohesive energies of 22 transition metals missed by 0.4 eV per atom on average, and a compound carries its elements' errors in proportion.", "The states at the Fermi level are averaged over about 0.1 eV.", "A label such as La1 counts that element's sites, in the structure's order.", "The formation energy is relative to fcc Ca, double hcp La and fcc Ag.", "Our list of phases has no other structure of this formula, so none was compared."], "values": {"formation_energy_eV_per_atom": -0.27, "energy_above_hull_meV_per_atom": 9, "cohesive_energy_eV_per_atom": 3.52, "band_gap_eV": 0.0, "states_at_fermi_level_per_eV_per_atom": 0.78, "unenhanced_sommerfeld_coefficient_mJ_per_K2_per_mol_of_atoms": 1.83, "density_g_per_cm3": 6.99, "volume_Å3_per_atom": 27.34, "magnetic_order": "none", "dimensions_of_bonding": 3, "is_polar": false, "nearest_neighbours_Å": {"Ca–Ag": 3.26, "La–Ag": 3.26}, "neighbours": {"Ca": "8 Ag (4 at 3.26 and 4 at 3.30 Å) and 6 La (4 at 3.76 and 2 at 3.78 Å)", "La1": "8 Ag (4 at 3.27 and 4 at 3.30 Å), 2 Ca at 3.78 Å and 4 La at 3.82 Å", "La2": "8 Ag (2 at 3.26, 4 at 3.27 and 2 at 3.32 Å), 2 Ca at 3.76 Å and 4 La (2 at 3.78 and 2 at 3.88 Å)", "La3": "8 Ag (4 at 3.29 and 4 at 3.31 Å) and 6 La (2 at 3.77, 2 at 3.78 and 2 at 3.82 Å)", "Ag1": "6 La (2 at 3.26, 2 at 3.27 and 2 at 3.29 Å), 2 Ca at 3.30 Å and 6 Ag (1 at 3.73, 4 at 3.80 and 1 at 3.83 Å)", "Ag2": "1 Ca at 3.26 Å, 7 La at 3.27 to 3.32 Å and 6 Ag at 3.72 to 3.85 Å"}, "lowest_mixture_of_other_formulas": [{"formula": "LaAg", "space_group": "Pnma", "share_of_atoms": 0.667, "formation_energy_eV_per_atom": -0.268, "structure_is_by_analogy": true}, {"formula": "CaLaAg2", "space_group": "Fm-3m", "share_of_atoms": 0.333, "formation_energy_eV_per_atom": -0.302, "structure_is_from": "the Materials Project"}], "energy_above_that_mixture_meV_per_atom": 9}, "structure": {"cell": {"a": 5.379, "b": 16.127, "c": 7.565}, "sites": [["Ca", "2a", 0, 0, 0], ["La", "2d", 0, 0, 0.5], ["La", "4i", 0, 0.3367, 0], ["La", "4j", 0, 0.332, 0.5], ["Ag", "4l", 0, 0.5, 0.2533], ["Ag", "8n", 0, 0.1662, 0.2458]], "relaxed_in": "r²SCAN", "before_relaxation": {"source": "a calculated one from the Alexandria database", "space_group": "Cmmm", "cell": {"a": 5.403, "b": 16.193, "c": 7.57}, "sites": [["Ca", "2a", 0, 0, 0], ["La", "2d", 0, 0, 0.5], ["La", "4i", 0, 0.3358, 0], ["La", "4j", 0, 0.3321, 0.5], ["Ag", "4l", 0, 0.5, 0.2516], ["Ag", "8n", 0, 0.1659, 0.2465]]}}, "notes_on_the_results": {"notes": ["The relaxed crystal is itself among the listed phases, one from Alexandria.", "No lower state came from starting with parallel or opposed spins."]}, "run_times": {"relaxation_and_ground_state": ["The learned potential PET-MAD, first guess at the structure, which DFT may not use (12 atoms): 14 s on 4 vCPUs (AMD EPYC).", "r²SCAN single point, 10 runs (12 atoms): from 17 s (120 k-points, light settings) to 52 s (120 k-points, spin-polarised, light settings) on 4 vCPUs (AMD EPYC), summing to 5.6 min.", "r²SCAN single point (12 atoms, 270 k-points): 13 s on 16 vCPUs (AMD EPYC).", "r²SCAN relaxation (12 atoms, 144 k-points, 4 steps): 13 s on 16 vCPUs (AMD EPYC).", "r²SCAN single point with band energies (12 atoms, 144 k-points, bands at 116 k-points): 22 s on 16 vCPUs (AMD EPYC).", "Together these used 36 vCPU-minutes."]}}